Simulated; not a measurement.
{"formula": "TbPO4", "space_group": "I4_1/amd", "property": "relaxed structure and ground state", "method": {"name": "LDA", "program": "our DFT code", "in_general": "The crystal is relaxed with density functional theory in our DFT code, a plane-wave PAW code, using LDA, the local density approximation, with spin. DFT starts from a learned potential's guess (PET-MAD or PET-OMat) where that lies near the starting structure, and from the starting structure too where the guess goes far. A few collinear magnetic orders are tried wherever a moment survives, and the relaxation keeps the starting symmetry unless such an order lowers it. All this is at 0 K, for perfectly ordered crystals, without zero-point energy, spin–orbit coupling, a Hubbard U or long-range dispersion forces.", "caveats": ["Holding 4f in the core can leave false steps in formation energy against La and Lu, which keep it in the valence. We haven't measured them in LDA. A frozen 4f shell overstates the lanthanides' contraction. In our r²SCAN tests against measured cells, insulators' volumes were typically 2% too large with Pr or Nd and 1 to 2% too small with Dy to Tm, against 0.5% too large with Y, La or Lu.", "Its PAW files were made for PBE, and in tests two programs' LDA formation energies typically differed by 0.01 eV per atom, and by 0.02 in oxides.", "Our PAW files hold the 4f electrons of Tb in the core, as those of a trivalent ion, so its 4f moments and levels are left out unless a method treats that shell by name."]}, "notes": ["Tb is calculated as trivalent, with its 4f electrons held in the core, so their moment and levels are left out. Its PAW file is pslibrary's, regenerated by Quantum ESPRESSO 7.5's atomic code with an added f projector that was set by agreement with VASP.", "Holding 4f in the core can leave false steps in formation energy against La and Lu, which keep it in the valence. We haven't measured them in LDA. A frozen 4f shell overstates the lanthanides' contraction. In our r²SCAN tests against measured cells, insulators' volumes were typically 2% too large with Pr or Nd and 1 to 2% too small with Dy to Tm, against 0.5% too large with Y, La or Lu."], "values": {"volume_Å3_per_atom": 11.65, "density_g_per_cm3": 6.03, "formation_energy_eV_per_atom": -3.409, "band_gap_eV": 6.09, "least_direct_gap_eV": 6.2, "magnetic_order_without_4f_moments": "none"}, "structure": {"origin_choice": 2, "cell": {"a": 6.837, "c": 5.98}, "sites": [["Tb", "4a", 0, 0.75, 0.125], ["P", "4b", 0, 0.25, 0.375], ["O", "16h", 0, 0.0742, 0.2147]], "relaxed_in": "LDA", "starting_structure": "a measured one from the Crystallography Open Database", "before_relaxation": {"space_group": "I4_1/amd", "origin_choice": 2, "cell": {"a": 6.931, "c": 6.061}, "sites": [["Tb", "4a", 0, 0.75, 0.125], ["P", "4b", 0, 0.25, 0.375], ["O", "16h", 0, 0.0764, 0.2175]]}}, "measured": ["Measured at an unlisted temperature: a = 6.931 Å and c = 6.061 Å (Ni et al., American Mineralogist 80, 21, 1995; COD 9001655). The relaxed volume is 4.0% smaller. In the measured cell, the relaxed fractional coordinates put every atom within 0.03 Å of its measured place."], "notes_on_the_results": {"notes": ["Relaxed TbPO₄: space group I4_1/amd, 12 atoms in the primitive cell, 11.65 Å³ per atom, 6.03 g/cm³", "Neighbours: Tb has 8 O (4 at 2.28 and 4 at 2.36 Å) [distorted TbO₈ triangular dodecahedron]. P has 4 O at 1.54 Å. O has 1 P at 1.54 Å and 2 Tb at 2.28 and 2.36 Å. The shortest Tb–Tb distance is 3.73 Å.", "Formation energy: −3.409 eV per atom, from hcp Tb (space group P6_3/mmc), black P (space group Cmce; measured enthalpies start from red P or else from white P, which lies higher) and O₂ molecules.", "Magnetism: no moments survive from a start with parallel spins. Tb's 4f moment is left out, since its 4f electrons are held in the core.", "Band gap (LDA): 6.09 eV, indirect, from Γ to a point near k = (0.35, 0.35, 0). The least direct gap is 6.20 eV, at Γ. Here k is in the reciprocal axes of the conventional cell."]}, "run_times": {"this_calculation": ["Our DFT code, LDA single point, 2 runs (12 atoms): 6 s (4×4×4 k-mesh, spin-polarised) and 6 s (256 k-points) on 4 vCPUs.", "Our DFT code, LDA relaxation (12 atoms, 4×4×4 k-mesh, 7 steps): 20 s on 4 vCPUs (AMD EPYC).", "Our DFT code, LDA single point with band energies, 2 runs (12 atoms, 4×4×4 k-mesh): 6 s (bands at 10 k-points) and 10 s (bands at 51 k-points) on 4 vCPUs (AMD EPYC).", "Together these used 3.2 vCPU-minutes."]}}